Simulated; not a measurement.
{"formula": "Sr2CoCuSn4", "space_group": "Amm2", "property": "Mössbauer parameters", "of": {"nucleus": "119Sn"}, "method": {"name": "r²SCAN", "program": "dft", "known_error": "In our tests its isomer shifts missed 27 measured ones by 0.12 mm/s on average, and its splittings were typically a quarter off, and too large for tin(II)."}, "notes": ["The parameters are for atoms at rest. Velocities are for the γ ray of 23.87 keV. The splitting has the sign of eQVzz, for the excited level's tabulated quadrupole moment Q of −132 mb (Stone, IAEA, INDC(NDS)-0833, 2021). A site's number counts its element's sites in the structure's order.", "The hyperfine field rests on the calculated magnetic order, leaves out its orbital and dipolar parts, and isn't given as a value. At Sb in Pd₂MnSb it was 15% too large (Phys. Rev. C 13, OSTI 7362589).", "The isomer shift is against CaSnO₃ or SnO₂, from the density at the nucleus by a straight line that is fitted to the measured shifts of 27 sites. How well it ranks similar crystals hasn't been tested.", "Spin–orbit coupling is left out, which can move the gradients at and beside Sn. In our tests it moved some heavy elements' by next to nothing, and Bi's in Bi₂Se₃ by over half.", "The gradients are those of the magnetic state, whose order, uneven filling of the orbitals or slight distortion can give a site a gradient or an asymmetry that the structure's symmetry forbids.", "Where the asymmetry is near 1, the signs and Vzz's axis say little.", "The remaining notes are on the crystal's structure and ground state.", "r²SCAN puts the magnetic metals Cr, Fe and Co too low in energy beside many of their compounds, so one that has been made can seem unstable, most of all where that element is among its competing phases.", "r²SCAN can give a metal moments that are too large, or that the real one lacks, and can choose the wrong order."], "values": {"sites": {"Sn1": {"isomer_shift_mm_per_s": 1.94, "quadrupole_splitting_mm_per_s": 1.45, "Vzz_1e21_V_per_m2": -17.1, "asymmetry": 0.39, "Vzz_axis": "along c", "contact_hyperfine_field_T": null}, "Sn2": {"isomer_shift_mm_per_s": 1.96, "quadrupole_splitting_mm_per_s": -0.83, "Vzz_1e21_V_per_m2": 8.96, "asymmetry": 0.86, "Vzz_axis": "along a", "contact_hyperfine_field_T": null}, "Sn3": {"isomer_shift_mm_per_s": 1.92, "quadrupole_splitting_mm_per_s": -0.75, "Vzz_1e21_V_per_m2": 8.89, "asymmetry": 0.32, "Vzz_axis": "along a", "contact_hyperfine_field_T": null}, "Sn4": {"isomer_shift_mm_per_s": 1.95, "quadrupole_splitting_mm_per_s": 1.62, "Vzz_1e21_V_per_m2": -17.9, "asymmetry": 0.73, "Vzz_axis": "along c", "contact_hyperfine_field_T": null}}, "mean_isomer_shift_mm_per_s": 1.94}, "structure": {"cell": {"a": 4.537, "b": 4.625, "c": 19.245}, "sites": [["Sr", "2a", 0, 0, 0], ["Sr", "2b", 0.5, 0, 0.2174], ["Co", "2a", 0, 0, 0.7882], ["Cu", "2b", 0.5, 0, 0.4328], ["Sn", "2a", 0, 0, 0.3579], ["Sn", "2a", 0, 0, 0.6545], ["Sn", "2b", 0.5, 0, 0.5661], ["Sn", "2b", 0.5, 0, 0.8574]], "relaxed_in": "r²SCAN", "starting_structure": "a calculated one from the Open Quantum Materials Database"}, "ground_state": {"method": "r²SCAN", "program": "dft", "energy_above_hull_meV_per_atom": 56, "magnetic_order": "antiferromagnetic"}, "notes_on_the_results": {"notes": ["At Sn1 the calculation gives a contact hyperfine field of size 0.6 T.", "At Sn2 the calculation gives a contact hyperfine field of size 7.2 T.", "At Sn3 the calculation gives a contact hyperfine field of zero.", "At Sn4 the calculation gives a contact hyperfine field of zero.", "By Löwdin's projections, Sn1's valence shell holds 1.44 s and 2.94 p electrons, of which the p orbital along the axis of Vzz holds 1.16 electrons, and the two across it 0.89 each on average; Sn2's valence shell holds 1.34 s and 2.90 p electrons, of which the p orbital along the axis of Vzz holds 0.85 electrons, and the two across it 1.02 each on average; Sn4's valence shell holds 1.44 s and 2.93 p electrons, of which the p orbital along the axis of Vzz holds 1.17 electrons, and the two across it 0.88 each on average. These counts move charge from anions to cations, so they compare only between sites with like neighbours, and to about 0.03 electron. In our tests such counts followed large changes of a gradient, but not always those of about 10%. In a few test crystals an s electron was worth about +3.6 mm/s of shift, and a p electron −0.4."]}, "run_times": {"this_property": ["r²SCAN single point with electric field gradients, 2 runs (16 atoms, spin-polarised): 1.9 min (240 k-points) and 4.2 min (605 k-points) on 16 vCPUs (AMD EPYC).", "r²SCAN single point (16 atoms, 240 k-points, spin-polarised): 2.0 min on 16 vCPUs (AMD EPYC).", "Together these used 2.1 vCPU-hours."]}}